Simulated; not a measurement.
{"formula": "NaPbB5O9", "space_group": "P2_1/c", "property": "point defect", "of": {"defect": "Na on Pb's site"}, "method": {"name": "HSE06 supercell at one k-point, with the atoms held where r²SCAN left them after a search in PBEsol, and corrected for its size", "program": "VASP 6.6.1, with our DFT code for the band gap and the permittivities, and pydefect 0.10.1 for the correction", "known_error": "This sort of defect wasn't checked systematically, but donors' levels deeper than 0.1 eV were 0.3 eV from measured ones on average, and anion vacancies' 0.5 eV; it binds localised holes less deeply than our study in r²SCAN, by up to 2 eV in the widest gaps."}, "notes": ["Charges from +1 to −1 were calculated, in a supercell of 128 atoms whose images lie 9.4 Å apart. There, at one mean-value k-point, away from Γ, VASP relaxed ten defect structures with PBEsol, and then, with r²SCAN, the best at each charge that the defect held. A relaxation stops, often at its first step in the second functional, once it is predicted to gain under 4 meV more in the first or 8 meV in the second, and that gain is counted. One that runs out of steps may have up to 50 meV left. The size correction (after Kumagai and Oba) uses a static permittivity of 6.2 to 10.6 by axis.", "Only the nearest neighbours are listed, so longer bonds may be left out.", "In such a compound of Pb, HSE06's gap may be too wide as well as too narrow, and the levels' depths err with it.", "The remaining notes are on the crystal's structure and ground state.", "The gap in r²SCAN is typically 20 to 30% too narrow, by our tests.", "With spin–orbit coupling a gap in r²SCAN is usually too narrow, so it needn't be nearer the real one than the gap without."], "caution": "Some of these results are doubtful; see the notes after them.", "structure": {"cell": {"a": 6.525, "b": 13.067, "c": 8.594, "beta": 104.74}, "sites": [["Na", "4e", 0.0351, 0.0886, 0.3704], ["Pb", "4e", 0.4107, 0.7112, 0.4442], ["B", "4e", 0.0449, 0.1516, 0.8535], ["B", "4e", 0.0806, 0.2455, 0.1178], ["B", "4e", 0.2934, 0.5516, 0.7538], ["B", "4e", 0.3349, 0.1129, 0.7257], ["B", "4e", 0.4105, 0.562, 0.1314], ["O", "4e", 0.0044, 0.6733, 0.4933], ["O", "4e", 0.0107, 0.7436, 0.7556], ["O", "4e", 0.0828, 0.5636, 0.7211], ["O", "4e", 0.2463, 0.1934, 0.6024], ["O", "4e", 0.267, 0.1287, 0.8706], ["O", "4e", 0.2722, 0.0139, 0.6492], ["O", "4e", 0.3334, 0.6526, 0.0731], ["O", "4e", 0.3715, 0.0426, 0.3181], ["O", "4e", 0.4309, 0.6264, 0.7312]], "relaxed_in": "r²SCAN", "starting_structure": "a measured one from the Crystallography Open Database"}, "values": {"host_band_gap_eV": 5.95, "stable_charges": [0, -1], "further_charges_may_be_stable": true, "transition_levels": [{"charges": "0/-1", "above_valence_band_eV": 0.83, "below_conduction_band_eV": 5.12}]}, "ground_state": {"method": "r²SCAN", "program": "our DFT code", "energy_above_hull_meV_per_atom": 0, "magnetic_order": "none"}, "notes_on_the_results": {"notes": ["VASP then ran HSE06 on two of the defect's structures and on the perfect cell, with the atoms held. Those are the states that were stable in r²SCAN or might become so, and the hybrid hasn't tested any other charge. The valence-band top is the perfect cell's highest level, moved by r²SCAN's step from its k-point to the true top, and the gap of 5.9 eV is HSE06's by our DFT code. These values leave out spin–orbit coupling, which narrows the ground state's gap by 0.43 eV.", "As the Fermi level rises through the gap, the defect's charge goes from 0 to −1. (0/−1) lies 0.83 eV above the valence-band top and 5.12 eV below the conduction-band bottom. No positive state was found to be stable in the gap (but no starting structure put a second hole into the first one's distortion).", "Counting from the valence-band top, the study from r²SCAN's energies, in the same gap, has (0/−1) at 2.07 eV. That study's energy at a charge of 0 isn't plain r²SCAN's, whose self-interaction tends to spread a carrier. The trapped hole's energy is taken from its orbital, as calculated in the same structure without that carrier.", "At a charge of −1, it has 4 O at 2.20 to 2.64 Å, where Pb had 4 O at 2.22 to 2.68 Å, and lies 0.3 Å off the site. At a charge of 0, with one unpaired electron and 86% of the atoms' spin on one O, it has 6 O at 2.30 to 2.80 Å, where Pb had 6 O at 2.22 to 2.83 Å (of which 1 O is now 2.88 Å away), and lies 0.3 Å off the site.", "At a charge of 0, HSE06 leaves a force of 0.8 eV/Å, net of any in the perfect cell, on an atom, so that state might gain up to some tenths of an eV by relaxing. With self-interaction taken out, the study in r²SCAN traps a hole 2.07 eV from the valence-band top, at a charge of 0. Methods can differ by half an eV or more on such a carrier, even on one structure.", "The remaining notes are on the crystal's structure and ground state.", "The ground state's band edges weren't searched for again with spin–orbit coupling, so its gap with that may be too wide."]}, "run_times": {"this_property": ["Our DFT code, r²SCAN single point (64 atoms, 20 k-points): 11 s on 16 vCPUs (AMD EPYC).", "Our DFT code, HSE06 single point with band energies (64 atoms, 8 k-points, bands at 1 k-point): 4.0 min on 32 vCPUs (AMD EPYC).", "Our DFT code, r²SCAN single point with band energies (64 atoms, 45 k-points, bands at 4 k-points): 17 s on 16 vCPUs (AMD EPYC).", "Our DFT code, r²SCAN DFPT Γ-point phonons, permittivity and Born charges with their ground state (64 atoms, 20 k-points, further k-points of its own for the field's response): 5.8 min on 16 vCPUs (AMD EPYC).", "pydefect, finite-size charge corrections, 20 runs: 2 to 5 s each on 4 vCPUs, summing to 64 s.", "Its runs, timed or not, include those on the perfect crystal, and the semilocal search for the defect's structures."]}}